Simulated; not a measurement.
{"formula": "Sr5Ag2In", "space_group": "I4/mcm", "property": "Bader charges", "method": {"name": "r²SCAN, with Bader's analysis of an all-electron density by linearised augmented plane waves (LAPW), on the structure that was relaxed by PAW", "program": "The DFT code, after a first analysis in the DFT code", "known_error": "LAPW is used since a first analysis by PAW showed a very flat density between the atoms. There a small change of the density can create, remove or multiply the electrons outside the atoms, and the DFT code warns that even a small error or strain can change an atom's charge by over 1 e. We give no figure for LAPW's own error, and these values are for one functional, one volume and one k-mesh, and for its default basis. A larger basis can still change or remove a faint maximum."}, "notes": ["A Bader charge is not an oxidation state: in a salt it's usually smaller, and in an alloy it also counts how the atoms share the space.", "Our own script averages the atoms' charges, and gives any maximum of the density on a bond between two like atoms of a non-metal or metalloid to those atoms.", "Electrons between the atoms, as in an electride, count as an atom's unless the density has a maximum there."], "caution": "The crystal's structure or ground state is in some doubt; see the notes after the results.", "values": {"mean_charges_e": {"Sr": 1.19, "Ag": -1.61, "In": -2.72}, "mean_basin_volumes_Å3": {"Sr": 26.1, "Ag": 44.5, "In": 74.2}}, "structure": {"cell": {"a": 8.601, "c": 15.881}, "sites": [["Sr", "4c", 0, 0, 0], ["Sr", "16l", 0.1718, 0.6718, 0.1426], ["Ag", "8h", 0.3826, 0.8826, 0], ["In", "4a", 0, 0, 0.25]], "relaxed_in": "r²SCAN", "starting_structure": "a calculated one from the Alexandria database"}, "ground_state": {"method": "r²SCAN", "program": "dft", "energy_above_hull_meV_per_atom": 0, "magnetic_order": "ferromagnetic", "kind_of_order_is_decided_in_this_method": false}, "notes_on_the_results": {"notes": ["LAPW finds no maxima of the density that belong to no atom, but a small change of the density could create some.", "A run by PAW on the same build, with a cutoff of 700 eV, has under 0.01 electrons per formula unit outside the atoms, and the same charges within 0.01 e.", "The LAPW run was spin-polarised, and its cell of 16 atoms ended with an absolute magnetisation of 1.23 μB, for the first analysis's 1.21. Its warning lost_moment compares with the moments that it began with.", "The remaining notes are on the crystal's structure and ground state.", "The magnetic order is undecided, since a rougher run with opposed spins, which are slight within the atomic spheres, ended near or below parallel spins and wasn't followed up. DFT often gives a metal weak moments that the real one lacks, so this one's may not be real."]}, "run_times": {"this_property": ["r²SCAN single point with Bader charges, 2 runs (16 atoms, 144 k-points, spin-polarised): 36 to 44 s each on 16 vCPUs (AMD EPYC).", "r²SCAN all-electron LAPW single point with Bader charges (16 atoms, 144 k-points, spin-polarised): 13 min on 4 vCPUs (Intel Xeon).", "r²SCAN single point with Bader charges (16 atoms, 144 k-points, spin-polarised, 700 eV cutoff): 3.6 min on 4 vCPUs (Intel Xeon).", "Together these used 86 vCPU-minutes."]}}